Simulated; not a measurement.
{"formula": "In5Sb", "space_group": "Cmmm", "property": "Mössbauer parameters", "of": {"nucleus": "121Sb"}, "method": {"name": "r²SCAN", "program": "dft", "known_error": "In our tests its isomer shifts missed 16 measured ones by 0.5 mm/s on average, and its quadrupole couplings missed 83 measured ones of various elements, three of them Sb's, by 10% in the median."}, "notes": ["The parameters are for atoms at rest. Velocities are for the γ ray of 37.13 keV. The coupling is eQVzz, for the ground level's tabulated quadrupole moment Q of −543 mb (Stone, IAEA, INDC(NDS)-0833, 2021).", "The isomer shift is against InSb, from the density at the nucleus by a straight line that is fitted to the measured shifts of 16 sites. In our tests that line put InSb itself at +0.47 mm/s, and not at zero. How well it ranks similar crystals hasn't been tested.", "Spin–orbit coupling is left out, which can move the gradients at and beside In and Sb. In our tests it moved some heavy elements' by next to nothing, and Bi's in Bi₂Se₃ by over half."], "caution": "Some of these results are doubtful; see the notes after them.", "values": {"sites": {"Sb": {"isomer_shift_mm_per_s": -2.18, "quadrupole_coupling_mm_per_s": -7.27, "Vzz_1e21_V_per_m2": 16.6, "asymmetry": 0.54, "Vzz_axis": "along a (towards a neighbouring Sb)"}}}, "structure": {"cell": {"a": 3.156, "b": 17.069, "c": 6.094}, "sites": [["In", "2a", 0, 0, 0], ["In", "4i", 0, 0.3321, 0], ["In", "4j", 0, 0.3361, 0.5], ["Sb", "2d", 0, 0, 0.5]], "relaxed_in": "r²SCAN", "starting_structure": "a calculated one from the Alexandria database"}, "ground_state": {"method": "r²SCAN", "program": "dft", "energy_above_hull_meV_per_atom": 87, "magnetic_order": "none"}, "notes_on_the_results": {"notes": ["At Sb, a coarser mesh of k-points changes the quadrupole coupling by 1.20 mm/s.", "By Löwdin's projections, Sb's valence shell holds 1.66 s and 3.21 p electrons, of which the p orbital along the axis of Vzz holds 0.96 electrons, and the two across it 1.12 each on average. These counts move charge from anions to cations, so they compare only between sites with like neighbours, and to about 0.03 electron. In our tests an imbalance of under 0.2 electron followed the gradient poorly. In a few test crystals an s electron was worth about −19 mm/s of shift, and a p electron +1.", "The remaining notes are on the crystal's structure and ground state.", "The crystal's relaxation began in space group Amm2 with 6 atoms in the primitive cell, and ended within 0.03 Å of the higher symmetry of space group Cmmm."]}, "run_times": {"this_property": ["r²SCAN single point with electric field gradients (6 atoms, 2,520 k-points): 13 s on 16 vCPUs (AMD EPYC).", "r²SCAN single point with electric field gradients (6 atoms, 1,120 k-points): 1.8 min on 4 vCPUs (Intel Xeon).", "r²SCAN single point (6 atoms, 640 k-points): 55 s on 4 vCPUs (Intel Xeon).", "Together these used 14 vCPU-minutes."]}}